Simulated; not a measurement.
{"formula": "Ti3Nb2B6", "space_group": "Cmmm", "property": "plasma frequency and Fermi velocity", "method": {"name": "r²SCAN", "program": "The DFT code and BoltzTraP2 26.3.1", "known_error": "In our tests on 28 metals, its plasma frequencies missed the measured ones by 13% in the median and were mostly too high, most of all in the magnets Fe and FeSn, at 1.7 and 2.6 times the measured."}, "notes": ["BoltzTraP2 interpolated the bands from 417 irreducible k-points. The sums over the Fermi surface are at 300 K, without spin–orbit coupling. The plasma frequency is Drude's, unscreened. All electrons are taken to have one mean free path λ, which isn't calculated. Correlations that make electrons heavier are left out."], "structure": {"cell": {"a": 3.074, "b": 22.52, "c": 3.282}, "sites": [["Ti", "2a", 0, 0, 0], ["Ti", "4j", 0, 0.1951, 0.5], ["Nb", "4i", 0, 0.3852, 0], ["B", "4i", 0, 0.2716, 0], ["B", "4j", 0, 0.0808, 0.5], ["B", "4j", 0, 0.4611, 0.5]], "relaxed_in": "r²SCAN", "starting_structure": "a calculated one from the Open Quantum Materials Database"}, "values": {"plasma_frequency_eV": 4.06, "rms_fermi_velocity_1e5_m_per_s": 4.52, "resistivity_times_mean_free_path_1e-16_ohm_m2": 14.7, "lowest_plasma_frequency_eV": 2.94, "highest_plasma_frequency_eV": 5.51, "resistivity_times_mean_free_path_along_best_axis_1e-16_ohm_m2": 8.08, "resistivity_times_mean_free_path_along_worst_axis_1e-16_ohm_m2": 27.2}, "ground_state": {"method": "r²SCAN", "program": "dft", "energy_above_hull_meV_per_atom": 10, "magnetic_order": "none"}, "notes_on_the_results": {"notes": ["The plasma frequency is 5.51 eV along a, 3.24 along c and 2.94 along b, with a root mean square of 4.06. On their own k-mesh, these sums have 0.32 states per eV and atom at the Fermi level.", "The resistivity times λ is 8.08 × 10⁻¹⁶ Ω m² along a, 22.7 along c and 27.2 along b, with a harmonic mean of 14.7.", "The remaining notes are on the crystal's structure and ground state.", "Another structure of this formula, one from OQMD in space group Cmmm too but with its atoms arranged differently, lies 9 meV per atom below the crystal."]}, "run_times": {"this_property": ["r²SCAN single point with band energies, 3 runs (11 atoms, 560 k-points): from 7 s (bands at 128 k-points) to 11 s (bands at 320 k-points) on 16 vCPUs (AMD EPYC), summing to 27 s.", "BoltzTraP2, band interpolation and Boltzmann transport, 2 runs (11 atoms, 5 bands): 3 s (128 irreducible k-points) and 3 s (417 irreducible k-points) on 4 vCPUs (AMD EPYC).", "Together these used 7.6 vCPU-minutes."]}}